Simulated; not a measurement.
{"formula": "PtSn(NH3)4Cl6", "space_group": "Cmce", "property": "band gap", "method": {"name": "HSE06, without phonons or spin–orbit coupling, but for the values that name the coupling", "program": "dft", "known_error": ""}, "notes": ["If this gap lies between the filled and the empty d levels of Pt, excitations within that shell can absorb light far below it.", "The change that spin–orbit coupling makes to the gap is from HSE06 made self-consistent with it.", "Coordinates of k are in the reciprocal axes of the conventional cell."], "values": {"band_gap_eV": 3.26, "gap_type": "direct", "valence_top_at": "Γ", "conduction_bottom_at": "Γ", "least_direct_gap_eV": 3.26, "band_gap_with_spin_orbit_eV": 3.0, "least_direct_gap_with_spin_orbit_eV": 3.0}, "structure": {"cell": {"a": 11.68, "b": 10.938, "c": 10.329}, "sites": [["Pt", "4a", 0, 0, 0], ["Sn", "4b", 0.5, 0, 0], ["N", "16g", 0.1251, 0.1026, 0.0867], ["H", "16g", 0.1024, 0.1916, 0.1018], ["H", "16g", 0.1449, 0.0658, 0.1748], ["H", "16g", 0.1983, 0.1046, 0.0327], ["Cl", "8f", 0, 0.1857, 0.3705], ["Cl", "16g", 0.149, 0.0893, 0.6387]], "relaxed_in": "r²SCAN+rVV10", "starting_structure": "a measured one from the Crystallography Open Database"}, "ground_state": {"method": "r²SCAN+rVV10", "program": "dft", "energy_above_hull_meV_per_atom": 33, "band_gap_eV": 2.29, "band_gap_with_spin_orbit_eV": 2.01, "magnetic_order": "none"}, "notes_on_the_results": {"notes": ["The valence bands are as high at the zone-boundary point k = (1, 0, 0), to within 0.01 eV."]}, "run_times": {"this_property": ["HSE06 single point with band energies (48 atoms, 3×3×3 k-mesh, bands at 7 k-points): 47 s on 32 vCPUs (Intel Xeon).", "HSE06 single point (48 atoms, 8 k-points): 27 s on 16 vCPUs (Intel Xeon).", "HSE06+SOC single point (48 atoms, 8 k-points): 2.6 min on 32 vCPUs (Intel Xeon).", "Together these used 1.9 vCPU-hours."]}}